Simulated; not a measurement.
{"formula": "Ca2AgBiS4", "space_group": "Fmm2", "property": "point defect", "of": {"defect": "La on Ca's site"}, "method": {"name": "DD-RSH-CAM supercell at one k-point, with the atoms held where r²SCAN left them after a search in PBEsol, and corrected for its size", "program": "VASP 6.6.1, with our DFT code for the band gap and the permittivities, and pydefect 0.10.1 for the correction", "known_error": "Seventeen donors' levels were 0.19 eV from measured ones on average, but the six deeper than 0.1 eV were 0.4 off and the worst 1.7."}, "notes": ["Charges from +1 to −1 were calculated, in a supercell of 48 atoms whose images lie 10.6 Å apart. There, at one mean-value k-point, away from Γ, VASP relaxed twelve defect structures with PBEsol, and then, with r²SCAN, the best at each charge that the defect held. A relaxation stops, often at its first step in the second functional, once it is predicted to gain under 4 meV more in the first or 8 meV in the second, and that gain is counted. One that runs out of steps may have up to 50 meV left. The size correction (after Kumagai and Oba) uses a static permittivity of 26 to 71 by axis.", "VASP then ran DD-RSH-CAM on two of the defect's structures and on the perfect cell, with the atoms held. Those are the states that were stable in r²SCAN or might become so, with any other spin that lay lowest in PBEsol but that neither of the two could hold, and the hybrid hasn't tested any other charge. The valence-band top is the perfect cell's highest level, moved by r²SCAN's step from its k-point to the true top, and the gap of 1.4 eV is DD-RSH-CAM's by our DFT code. These values leave out spin–orbit coupling, which narrows the ground state's gap by 0.68 eV. DD-RSH-CAM's share of exact exchange falls from 100% at short range to 11% at long range, which is the inverse of the crystal's electronic permittivity, and is half way between at 0.4 Å.", "Where La has a partly filled d or f shell, its levels are less sure, since its structures and spins come from semilocal functionals, and a hybrid too can misplace such a shell.", "Only the nearest neighbours are listed, so longer bonds may be left out.", "A shallow level's depth isn't the hybrid's own, since the model takes its mass and permittivity from the study in r²SCAN.", "The remaining notes are on the crystal's structure and ground state.", "The ground state's two gaps alone don't show whether spin–orbit coupling has inverted the bands.", "r²SCAN puts Cu's and Ag's filled d levels too high, so such a compound's gap is typically 0.6 to 1.1 eV too narrow, and can close.", "With spin–orbit coupling a gap in r²SCAN is usually too narrow, unless the bands are inverted, so it needn't be nearer the real one than the gap without."], "structure": {"cell": {"a": 8.003, "b": 11.466, "c": 8.03}, "sites": [["Ag", "4a", 0, 0, 0], ["Ca", "8b", 0.25, 0.25, 0.2178], ["Bi", "4a", 0, 0, 0.4846], ["S", "8c", 0, 0.2459, 0.4687], ["S", "8d", 0.2394, 0, 0.7117]], "relaxed_in": "r²SCAN", "starting_structure": "a calculated one from the Alexandria database"}, "values": {"host_band_gap_eV": 1.42, "stable_charges": [1, 0], "transition_levels": [{"charges": "+1/0", "above_valence_band_eV": 1.42, "below_conduction_band_eV": 0.0, "kind": "shallow donor"}]}, "ground_state": {"method": "r²SCAN", "program": "our DFT code", "energy_above_hull_meV_per_atom": 13, "magnetic_order": "none"}, "notes_on_the_results": {"notes": ["As the Fermi level rises through the gap, the defect's charge goes from +1 to 0. (+1/0) is shallow: no deeper state of its electron was found, and a hydrogen-like model with a calculated band mass of 0.25 free-electron masses binds it by under 0.01 eV. No negative state was found to be stable in the gap.", "Counting from the valence-band top, the study from r²SCAN's energies, in HSE06's gap of 1.3 eV, has (+1/0) shallow, under 0.01 eV from the conduction-band bottom by a hydrogen-like model.", "At a charge of +1, it has 6 S at 2.86 to 2.90 Å, where Ca had 6 S at 2.83 to 2.87 Å."]}, "run_times": {"this_property": ["Our DFT code, r²SCAN DFPT permittivity and Born charges with their ground state (8 atoms, 128 k-points, 9×9×9 k-mesh for the density and further k-points of its own for the field's response): 1.8 min on 16 vCPUs (AMD EPYC).", "Our DFT code, RPA@r²SCAN dielectric matrix at one q-point with its ground state (8 atoms, 4 k-points, 768 empty bands, 150 eV screening cutoff): 19 s on 16 vCPUs (AMD EPYC).", "Our DFT code, DD-RSH-CAM single point, 2 runs (8 atoms, 75 k-points): 50 to 62 s each on 16 vCPUs.", "Our DFT code, DD-RSH-CAM's screened stand-in single point with band energies (8 atoms, 75 k-points, bands at 7 k-points): 94 s on 16 vCPUs (AMD EPYC).", "Our DFT code, r²SCAN single point (8 atoms, 4×4×4 k-mesh): 14 s on 4 vCPUs (AMD EPYC).", "Our DFT code, HSE06 single point with band energies (8 atoms, 75 k-points, bands at 7 k-points): 79 s on 16 vCPUs (AMD EPYC).", "Our DFT code, HSE06 single point (8 atoms, 75 k-points): 37 s on 16 vCPUs (AMD EPYC).", "Our DFT code, r²SCAN single point with band energies (8 atoms, 5×5×5 k-mesh, bands at 4 k-points): 10 s on 4 vCPUs (AMD EPYC).", "Our DFT code, r²SCAN DFPT Γ-point phonons, permittivity and Born charges with their ground state (8 atoms, 128 k-points, 9×9×9 k-mesh for the density and further k-points of its own for the field's response): 2.1 min on 16 vCPUs (AMD EPYC).", "Our DFT code, r²SCAN DFPT Γ-point phonons with their ground state (8 atoms, 432 k-points): 50 s on 16 vCPUs (AMD EPYC).", "pydefect, finite-size charge corrections, 12 runs: 2 to 4 s each on 4 vCPUs, summing to 28 s.", "Its runs, timed or not, include those on the perfect crystal, and the semilocal search for the defect's structures."]}}